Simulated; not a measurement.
{"formula": "Ba2ScHO3", "space_group": "I4mm", "property": "Bader charges", "method": {"name": "r²SCAN, with Bader's analysis of the density", "program": "our DFT code", "known_error": "In our tests on over 100 crystals, our DFT code's and VASP's mean charges of an element differed by 0.01 e in the median, and by about 0.3 e at most, in perchlorates, where our DFT code's match a calculation with all the electrons."}, "notes": ["A Bader charge is not an oxidation state: in a salt it's usually smaller, and in an alloy it also counts how the atoms share the space.", "Our own script averages the atoms' charges, and gives any maximum of the density on a bond between two like atoms of a non-metal or metalloid to those atoms.", "The remaining notes are on the crystal's structure and ground state.", "The gap in r²SCAN is typically 20 to 30% too narrow, by our tests."], "caution": "The crystal's structure or ground state is in some doubt; see the notes after the results.", "structure": {"cell": {"a": 4.154, "c": 13.579}, "sites": [["Ba", "2a", 0, 0, 0], ["Ba", "2a", 0, 0, 0.2732], ["Sc", "2a", 0, 0, 0.6243], ["O", "2a", 0, 0, 0.4756], ["O", "4b", 0, 0.5, 0.1433], ["H", "2a", 0, 0, 0.7999]], "relaxed_in": "r²SCAN", "starting_structure": "a calculated one, made by putting other elements into a structure from the Materials Project or the Crystallography Open Database and relaxing it with the learned potential PET-OMat"}, "values": {"mean_charges_e": {"Ba": 1.5, "Sc": 2.01, "O": -1.43, "H": -0.73}, "mean_basin_volumes_Å3": {"Ba": 25.1, "Sc": 8.6, "O": 15.0, "H": 13.3}}, "ground_state": {"method": "r²SCAN", "program": "our DFT code", "energy_above_hull_meV_per_atom": 12, "magnetic_order": "none"}, "notes_on_the_results": {"notes": ["The remaining notes are on the crystal's structure and ground state.", "The crystal lies 12 meV per atom above another structure of this formula, one built by analogy with a form of Ba₂ScO₃F, in space group P4/nmm."]}, "run_times": {"this_property": ["Our DFT code, r²SCAN single point with Bader charges (7 atoms, 400 k-points): 13 s on 4 vCPUs (Intel Xeon)."]}}